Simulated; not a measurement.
{"formula": "Al2Se2S", "space_group": "I4_1md", "property": "lattice thermal conductivity", "of": {"temperature_K": 300}, "method": {"name": "the phonons' Boltzmann equation with three-phonon, four-phonon and isotope scattering, and wave-like tunnelling between branches, on forces from r²SCAN+rVV10", "program": "The DFT code, phono3py 4.13 and FourPhonon 1.3, with our own scripts for the force constants", "known_error": "In our test of r²SCAN near 300 K on 44 crystals that are bonded in three dimensions, it lay typically 13% above single crystals' measured values and 50% above polycrystals', and one in ten was off by a factor of 2."}, "notes": ["The crystal is taken as perfectly ordered, and any mixing of its elements on one kind of site, as in a solid solution, would usually lower the conductivity, and greatly if their masses differ widely.", "The conductivity is a mean over directions, for the perfect lattice as it is at 0 K, whether or not that survives to this temperature.", "The force constants were fitted to the forces in 128 randomly displaced supercells, with Born charges found by perturbation theory with r²SCAN.", "The strongest bonds set the cubic forces' share, which says little of a loosely held atom.", "The carriers' medians are weighted by the heat that each mode carries, and that of the free path needn't be the product of the other two. These medians follow whichever modes still carry the heat, so more scattering can raise them.", "Branches are counted from the lowest at each wavevector.", "The phonons' mesh has 810 wavevectors, and a listed mode's share of the heat is that of all its equivalent wavevectors together. The modes nearest Γ also stand for the longer waves that the mesh misses, so their shares, and those of the lowest frequencies, depend on the mesh. The four-phonon rates are sampled at random, so the lifetime and share of a mode that is scattered mostly that way can be far off.", "Tunnelling between branches is in the conductivity, and is left out of the shares of the heat and of the medians.", "Wavevectors q are in the reciprocal axes of the conventional cell.", "The remaining notes are on the crystal's structure and ground state.", "The gap in r²SCAN+rVV10 is typically 20 to 30% too narrow, by our tests."], "structure": {"cell": {"a": 6.949, "c": 11.098}, "sites": [["Al", "8b", 0, 0.234, 0], ["Se", "8b", 0, 0.244, 0.2166], ["S", "4a", 0, 0, 0.6409]], "relaxed_in": "r²SCAN+rVV10", "starting_structure": "a calculated one from the Open Quantum Materials Database"}, "values": {"conductivity_W_per_m_K": 4.3, "conductivity_by_axis_W_per_m_K": {"a": 4.4, "b": 4.4, "c": 3.9}, "isotopically_pure_conductivity_W_per_m_K": 4.3, "conductivity_in_100_nm_grains_W_per_m_K": 2.3, "conductivity_by_axis_within_one_100_nm_grain_W_per_m_K": {"a": 2.6, "b": 2.6, "c": 1.8}, "frequency_below_which_heat_is_carried_in_100_nm_grains_cm-1": {"50%": 44, "90%": 168}, "percent_of_heat_by_the_lowest_three_branches_in_100_nm_grains": 70, "lattice_thermal_diffusivity_mm2_per_s": 3.1, "isochoric_heat_capacity_MJ_per_m3_K": 1.36, "heat_carriers": {"median_free_path_nm": 75, "median_speed_km_per_s": 2.4, "median_lifetime_ps": 30, "percent_of_heat_capacity_that_carries_half_the_heat": 0.65}, "frequency_below_which_heat_is_carried_cm-1": {"50%": 33, "90%": 107}, "percent_of_heat_by_frequency_cm-1": {"0 to 20": 18, "20 to 40": 44, "40 to 60": 19, "60 to 80": 5, "80 to 100": 3, "100 to 120": 2, "120 to 140": 2, "140 to 160": 0, "160 to 180": 3, "over 180": 3}, "percent_of_heat_by_branch": {"1": 25, "2": 38, "3": 21, "4": 2, "5": 2, "6": 1, "7 to 30": 12}, "modes_that_carry_the_most_heat": [{"branch": 2, "at": "q = (1/9, 0, 0)", "equivalent_wavevectors": 4, "frequency_cm-1": 14, "speed_km_per_s": 2.6, "lifetime_ps": 360, "percent_of_heat": 7.9}, {"branch": 3, "at": "q = (1/9, 0, 1/5)", "equivalent_wavevectors": 8, "frequency_cm-1": 34, "speed_km_per_s": 4.2, "lifetime_ps": 43, "percent_of_heat": 4.6}, {"branch": 2, "at": "q = (1/9, 0, 1/5)", "equivalent_wavevectors": 8, "frequency_cm-1": 23, "speed_km_per_s": 2.8, "lifetime_ps": 90, "percent_of_heat": 4.4}, {"branch": 3, "at": "q = (1/9, 0, 0)", "equivalent_wavevectors": 4, "frequency_cm-1": 27, "speed_km_per_s": 5.0, "lifetime_ps": 46, "percent_of_heat": 3.7}, {"branch": 2, "at": "q = (1/9, 1/9, 1/5)", "equivalent_wavevectors": 8, "frequency_cm-1": 29, "speed_km_per_s": 2.9, "lifetime_ps": 60, "percent_of_heat": 2.7}, {"branch": 2, "at": "q = (1/9, 1/9, 0)", "equivalent_wavevectors": 4, "frequency_cm-1": 25, "speed_km_per_s": 3.1, "lifetime_ps": 97, "percent_of_heat": 2.7}, {"branch": 3, "at": "q = (0, 0, 1/5)", "equivalent_wavevectors": 2, "frequency_cm-1": 25, "speed_km_per_s": 4.0, "lifetime_ps": 89, "percent_of_heat": 2.6}, {"branch": 1, "at": "q = (0, 0, 1/5)", "equivalent_wavevectors": 2, "frequency_cm-1": 15, "speed_km_per_s": 2.3, "lifetime_ps": 250, "percent_of_heat": 2.5}], "heat_capacity_weighted_anharmonic_linewidth_percent_of_frequency": 1.6, "cubic_forces_at_classical_thermal_displacements_percent_of_harmonic": 17, "four_phonon_percent_of_heat_carrying_phonons_scattering": 25, "tunnelling_percent_of_conductivity": 4}, "ground_state": {"method": "r²SCAN+rVV10", "program": "dft", "energy_above_hull_meV_per_atom": 64, "magnetic_order": "none"}, "notes_on_the_results": {"notes": ["The conductivity would be 42% higher without four-phonon scattering, and 2% lower in the relaxation-time approximation.", "Our own correction for the longest sound waves, which phono3py's mesh samples poorly, gives 15% of the conductivity.", "The grains' walls are taken to scatter every phonon. The conductivity in grains includes 0.16 W/(m K) of tunnelling, which was calculated again with the walls' scattering added to the modes' widths. The values by axis within one grain include tunnelling.", "Tunnelling isn't calculated again for the mean values without four-phonon scattering and with one isotope of each element, but is held at 0.15 W/(m K).", "By the fitted force constants, the lowest optical mode at Γ is 64 cm⁻¹, moving the atoms mostly perpendicular to c, with 81% of its kinetic energy on Se and 19% on Al; and the lowest mode of the waves that double the cell, at q = (1/2, 0, 1/2), is 23 cm⁻¹, moving the atoms mostly perpendicular to c, with 62% of its kinetic energy on Se, 20% on S and 18% on Al. Under 40 cm⁻¹ the fit can be off by tens of cm⁻¹, and can hide a weak instability. A mode can be low because its atoms are heavy, so these shares needn't show which atom is held most loosely.", "A separate calculation of its harmonic spectrum, by frozen waves, found no imaginary mode at its own wavevectors."]}, "run_times": {"this_property": ["Drawing of randomly displaced supercells: 1 s on 4 vCPUs (AMD EPYC).", "r²SCAN+rVV10 single point, 132 runs: from 6 s (30 atoms, 9 k-points) to 21 s (40 atoms, 9 k-points) on 16 vCPUs, summing to 24 min.", "r²SCAN DFPT permittivity and Born charges with their ground state (10 atoms, 32 k-points, 216-point k-mesh for the density and further k-points of its own for the field's response): 67 s on 4 vCPUs (AMD EPYC).", "phono3py and FourPhonon, phonon Boltzmann transport with three-phonon scattering and randomly sampled four-phonon processes, after a fit of force constants to given forces (10 atoms, 810 three-phonon q-points): 2.5 min on 16 vCPUs (AMD EPYC).", "Together these used 7.1 vCPU-hours."]}}